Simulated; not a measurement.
{"step": "CHCHCHCHCH* → CHCHCHCCH* + H*", "face": "hexagonal MoSi₂(10-11)", "about": "Part of a network of reactions for the thermal atomic layer deposition of MoSi2 on itself. The slab was cut from the crystal at rev-vdW-DF2's lattice (a = 4.612, c = 6.600 Å), and is 6.8 Å thick, with its lowest 45% of atoms held and Si outermost. In rev-vdW-DF2 it had the lowest surface energy, by only 0.7%, of 24 endings of 6 low-index faces that aren't polar, each in its smallest cell, at chemical potentials midway between those of the film's equilibria with its two neighbouring solids. In rev-vdW-DF2's tests of this slab with Cl, CO and an adatom, a finer k-mesh than the energies' moved an energy of adsorption by up to 0.02 eV (1.5%), a wider cell (where the site was the same) by 0.02 eV (1.3%), and more held layers by 0.03 eV (2.0%), where the percentages are of those energies' mean size. The solid MoSi2 of a cycle's reactions is the usual form, against which this one's static energy is +0.028 eV an atom in rev-vdW-DF2. The film is taken to be this form of the crystal, though it may grow in another, or be amorphous.", "method": "Plane-wave PAW DFT in our DFT code. rev-vdW-DF2 made the structures and vibrations, from starts that learned potentials proposed, and r²SCAN+rVV10, optB88-vdW and RPBE are single points on those structures. optB88-vdW is close kin to rev-vdW-DF2, so their agreement shows little, and RPBE has no dispersion, so it binds large fragments too weakly. A star marks what is adsorbed. Each fragment is alone in its cell on a clean face, where a film that grows is crowded and rough. Energies are electronic, with no zero-point energy unless they say so. The slab is Mo18Si42, with its lowest 27 atoms held, in a cell of 1.07 nm² by 22.5 Å, with a dipole correction. Its k-mesh is 2×2 shifted for structures and 3×3 for energies, which are extrapolated from a Gaussian smearing of 0.2 eV. Each energy had a search for lower electronic states. rev-vdW-DF2's also tested for a magnet, and the other methods have spin only where it found one. Wavenumbers are with the slab held still, so by the reduced mass the stretch of a bond to one of its atoms is too low, by up to about half where that atom is much the lighter. Reactants and products are each at their lowest found, and apart, from runs that aren't among those timed here. Atoms count as bonded within 1.22 times the sum of their covalent radii plus 0.1 Å, and hollows of different stacking aren't told apart.", "search": "The learned potential PET-MAD began 18 scans and 40 guesses with the bonds half made, and refined the lowest, which it also tried at 24 other places. Another learned potential climbed from 32 copies of the lowest tops. DFT tried 1 of the lowest paths, and a lower one may exist. Moves between sites and conformers are taken to be faster than the step. One calculator jumped between all these structures, which is the likely cause of any warning on its trajectory's energy.", "known_errors": ["Against 15 barriers of small molecules on Ru, Rh, Ir and NiAl, derived from measurements (three are those of functionals that match molecular beams, one of them RPBE), the mean absolute error was 0.41 eV (46% of the mean size) in rev-vdW-DF2, 0.50 (55%) in r²SCAN+rVV10, 0.35 (39%) in optB88-vdW and 0.16 (18%) in RPBE. On average rev-vdW-DF2 put the 7 from the gas 0.56 eV (77%) too low, the 5 splittings on the surface 0.29 eV (31%) too low and the 3 recombinations 0.28 eV (22%) too high. In rev-vdW-DF2, 29 differences between them of over 0.2 eV (0.87 on average) were 58% off, and 86% had the right sign. So rev-vdW-DF2 missed our pass mark (0.2 eV and 25%, with differences under 50% off and 85% right in sign). RPBE met it. Trends between faces are barely tested. No measured case had a halogen, a precursor or a large ligand, or was on Mo or a silicide.", "A random 162 steps were searched again on PET-MAD alone, about three times as hard and from another seed. In rev-vdW-DF2 its top was over 0.1 eV lower (about 14% of a typical barrier) in 24, and that much higher in 11. Only 10 of the lower ones were converged saddles that lead to the products, and those were at most 0.5 eV lower.", "As a test of the program alone, VASP made r²SCAN+rVV10 single points on the same structures for 1099 steps of smaller fragments without spin. Its barriers differed from our DFT code's by a mean 0.004 eV (0.6% of their mean size), and by at most 0.03."], "outcome": "The top is a saddle that was converged on DFT's forces, with a negative curvature along its mode. DFT relaxations from its two sides gave the structures before and after it. Those could stop at 0.05 eV/Å, so either may be a shelf and no true minimum.", "top_above_the_reactants_eV": {"rev-vdW-DF2": 0.96, "r²SCAN+rVV10": 1.04, "optB88-vdW": 1.07, "RPBE": 1.04, "range": "0.11 eV, 11% of their mean size (0.11 eV without RPBE)"}, "reaction_energy_eV": {"rev-vdW-DF2": -0.25, "r²SCAN+rVV10": -0.3, "optB88-vdW": -0.1, "RPBE": 0.08, "range": "0.38 eV, 208% of their mean size (0.20 eV without RPBE)", "signs": "differ, but only by RPBE's"}, "rates": {"about": "By transition-state theory, at kT/h over the highest in free energy of the top and the two sides, with no tunnelling, diffusion or count of equivalent paths. Where two fragments meet, a constant is per site, and is to be multiplied by both coverages. The adsorbate's atoms vibrate harmonically on a rigid slab, with imaginary modes and those under 50 cm⁻¹ raised to that, which understates the entropy of what is loosely bound.", "°C": [200, 300, 400], "forward": {"rev-vdW-DF2_zero_point_change_to_the_top_eV": -0.21, "rev-vdW-DF2_prefactor_over_the_top_at_300_°C_per_s": "4.5e+12", "log10_rate_constant_per_s": {"rev-vdW-DF2": [4.6, 6.1, 7.1], "r²SCAN+rVV10": [3.7, 5.3, 6.5], "optB88-vdW": [3.4, 5.1, 6.3], "RPBE": [3.6, 5.3, 6.4], "range": [1.2, 1.0, 0.8], "range_without_RPBE": [1.2, 1.0, 0.8]}}, "backward": {"rev-vdW-DF2_zero_point_change_to_the_top_eV": -0.06, "rev-vdW-DF2_prefactor_over_the_top_at_300_°C_per_s": "2.1e+13", "log10_rate_constant_per_s": {"rev-vdW-DF2": [1.0, 3.2, 4.8], "r²SCAN+rVV10": [-0.5, 2.0, 3.8], "optB88-vdW": [1.5, 3.6, 5.1], "RPBE": [3.6, 5.4, 6.6], "range": [4.1, 3.4, 2.8], "range_without_RPBE": [2.0, 1.6, 1.3]}}}, "in_rev-vdW-DF2": {"apart": {"CHCHCHCHCH*": "C to 1 Mo and 1 Si; C to 2 Si", "CHCHCHCCH*": "C to 1 Mo and 1 Si (×2); C to 1 Mo (×2); C to 2 Si", "H*": "H to 1 Mo and 1 Si"}, "along_the_path": {"before": {"eV_against_the_top_on_the_structures_mesh": -0.41, "parting_C3–H4_Å": 1.16, "bonded": "C to 1 Mo and 1 Si (×2); H to 1 Mo; C to 2 Si"}, "top": {"eV_against_the_top_on_the_structures_mesh": 0.0, "parting_C3–H4_Å": 1.63, "bonded": "C to 1 Mo and 1 Si (×2); H to 1 Mo; C to 2 Si"}, "after": {"eV_against_the_top_on_the_structures_mesh": -0.45, "parting_C3–H4_Å": 2.53, "bonded": "C to 1 Mo and 1 Si (×2); H to 1 Mo and 1 Si; C to 2 Si"}}, "at_the_top": {"bonds_to_the_slab_Å": {"C1–Si(s)": [1.89], "C1–Mo(s)": [2.41], "C3–Si(s)": [1.94], "C3–Mo(s)": [2.47], "H4–Mo(s)": [1.78], "C9–Si(s)": [1.91, 1.94]}, "own_bonds_Å": {"C1–C3": 1.5, "C3–C5": 1.48, "C5–C7": 1.36, "C7–C9": 1.49}, "bader_charge_e": -2.94, "bader_charges_e": {"C1": -0.87, "C3": -0.75, "C5": -0.03, "C7": -0.01, "C9": -1.26}, "work_function_eV": {"clean": 5.07, "with_it": 4.5}, "d_band_centre_of_the_bonded_atoms_when_clean_eV": -0.19, "largest_move_of_a_slab_atom_Å": 0.41, "wavenumbers_cm-1": "932i 142 199 272 347 360 418 495 514 588 612 673 704 735 783 799 910 929 1003 1070 1108 1152 1171 1324 1488 1650 2964 2977 3026 3061", "structure_Å": "C1 0.00 0.00 0.48; H2 0.64 -0.34 1.31; C3 -0.76 1.28 0.71; H4 0.49 2.29 0.42; C5 -0.97 1.90 2.04; H6 -0.15 1.94 2.76; C7 -2.18 2.45 2.34; H8 -2.34 2.95 3.30; C9 -3.33 2.26 1.42; H10 -4.22 1.87 1.93; Mo(s) 1.15 -0.03 -1.64; Si(s) -1.05 -1.27 -0.45; Mo(s) -0.18 2.79 -1.16; Si(s) -2.57 1.17 0.04; Si(s) -3.97 3.37 -0.04"}}, "run_times": ["a search for a fragment's poses with the learned potential PET-MAD (70 atoms): 487 s on 16 vCPUs (AMD EPYC).", "a search for a step's saddles with the learned potential PET-MAD (70 atoms): 790 s on 16 vCPUs (AMD EPYC).", "rev-vdW-DF2 search for a saddle and its ends in our DFT code, with the learned potential PET-MAD choosing the steps (70 atoms): 271 s on 16 vCPUs (AMD EPYC).", "rev-vdW-DF2 relaxation of a slab in our DFT code (60 atoms): 35 s on 16 vCPUs (Intel Xeon).", "rev-vdW-DF2 single point on a slab in our DFT code, with a search for lower electronic states, 3 runs (60 to 70 atoms): 17 to 202 s each on 16 vCPUs (AMD EPYC).", "r²SCAN+rVV10 single point on a slab in our DFT code, with a search for lower electronic states, 2 runs (60 to 70 atoms): 61 to 207 s each on 16 vCPUs (AMD EPYC, Intel Xeon).", "optB88-vdW single point on a slab in our DFT code, with a search for lower electronic states, 2 runs (60 to 70 atoms): 28 to 101 s each on 16 vCPUs (AMD EPYC, Intel Xeon).", "RPBE single point on a slab in our DFT code, with a search for lower electronic states, 2 runs (60 to 70 atoms): 23 to 34 s each on 16 vCPUs (AMD EPYC, Intel Xeon).", "searches for saddles and their ends with a learned potential, and not DFT (70 atoms): 14 s on one shared H100.", "rev-vdW-DF2 force constants of an adsorbate by finite differences in our DFT code, 2 runs (70 atoms): 268 to 641 s each on 16 vCPUs (AMD EPYC, Intel Xeon)."]}